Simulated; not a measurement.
{"formula": "Rb2KGa3F12", "space_group": "R-3m", "property": "orbital make-up of the electronic states", "method": {"name": "r²SCAN, with Löwdin's projections of the states", "program": "our DFT code", "known_error": "In our tests on 61 crystals, our DFT code and VASP agreed within 0.05 eV on a centre and 1 point on a share nine times in ten, but another choice of orbitals often changes a share by 10 to 60% of itself, and typically moves a centre by 0.1 eV, or by 0.3 for an early metal's d and 0.7 for a metal's p."}, "notes": ["Our DFT code projects the states on free atoms' orbitals, made orthogonal by Löwdin's method, and our own script averages over energy, so counts and shares are approximate.", "A shell's centre is the mean energy of the middle 80% of its filled states, over all its element's atoms, and its marks are the means around their 10% and 90% points. Its count includes its share of the bonds, so a formally empty shell has one too.", "What a shell has below the lowest energy that is counted, as in the 2s bands of N, O and F, is left out, so its count can be short.", "Energies are from the valence-band top, and states are counted down to −12 eV, or −17 for Rb 4p, K 3p and Ga 4s. A shell may have gaps between its marks, so its centre is a mean and needn't be a level. Weight in a distant band can pull a mark far out, and the centre too.", "The shares of the highest filled and the lowest empty state are means over any states that are degenerate with them. Those within 0.3 eV can differ, since a flatter band nearby can outweigh that state.", "These states are calculated without spin–orbit coupling, which would split Rb 4p.", "The remaining notes are on the crystal's structure and ground state.", "The gap of a halide in r²SCAN is typically 25 to 35% too narrow, by our tests."], "caution": "Some of these results are doubtful; see the notes after them.", "values": {"filled_shells": {"Rb 4p": {"electrons_per_atom": 6.0, "centre_eV": -6.55, "lower_mark_eV": -6.6, "upper_mark_eV": -6.4}, "K 3p": {"electrons_per_atom": 6.0, "centre_eV": -8.76, "lower_mark_eV": -8.9, "upper_mark_eV": -8.7}, "Ga 4s": {"electrons_per_atom": 0.4, "centre_eV": -4.97, "lower_mark_eV": -5.8, "upper_mark_eV": -2.7}, "Ga 4p": {"electrons_per_atom": 0.6, "centre_eV": -2.99, "lower_mark_eV": -4.9, "upper_mark_eV": -1.3}, "F 2p": {"electrons_per_atom": 5.7, "centre_eV": -1.33, "lower_mark_eV": -3.9, "upper_mark_eV": -0.1}}, "shares_within_0.3_eV_of_the_valence_band_top_percent": {"F 2p": 99, "the rest": 1}, "shares_within_0.3_eV_of_the_conduction_band_bottom_percent": {"Ga 4s": 31, "F 2p": 10, "Ga 4p": 1, "the rest": 58}, "shares_of_the_highest_filled_state_percent": {"F 2p": 99, "the rest": 1}, "shares_of_the_lowest_empty_state_percent": {"Ga 4s": 30, "F 2p": 8, "the rest": 62}}, "structure": {"cell": {"a": 7.342, "c": 17.722}, "sites": [["Rb", "6c", 0, 0, 0.3836], ["K", "3a", 0, 0, 0], ["Ga", "9d", 0.5, 0, 0.5], ["F", "18h", 0.1275, 0.8725, 0.1518], ["F", "18h", 0.1449, 0.8551, 0.7319]], "relaxed_in": "r²SCAN", "starting_structure": "a calculated one from the Alexandria database"}, "ground_state": {"method": "r²SCAN", "program": "our DFT code", "energy_above_hull_meV_per_atom": 5, "magnetic_order": "none"}, "notes_on_the_results": {"notes": ["The highest energy at which Rb 4p holds most of the states is −6.44 eV, and the next band begins 0.65 eV above that. The highest energy at which K 3p holds most of the states is −8.69 eV, and the next band begins 2.00 eV above that.", "The rest of the states lies in shells that aren't named, such as most elements' outer s, or in no orbital, as between the atoms. At the conduction-band bottom it is so large that the named shells are a poor description. Most metals' empty p shells aren't projected on, so their neighbours' counts and shares take in part of that weight."]}, "run_times": {"this_property": ["Our DFT code, r²SCAN single point with density of states (18 atoms, 5×5×5 k-mesh, 10×10×10 k-mesh for the density of states): 31 s on 16 vCPUs (Intel Xeon)."]}}